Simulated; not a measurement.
{"formula": "La2SnN", "space_group": "Cccm", "property": "relaxed structure and formation energy", "method": {"name": "r²SCAN+rVV10", "program": "dft"}, "notes": ["A learned potential took the relaxation's first steps, and DFT finished it. No distortion of lower symmetry was looked for, except any that an order of spins or orbitals brings, so the crystal may be unstable against one.", "The values with spin–orbit coupling rest on a further run, with no atom moved. All the others leave it out.", "The hull is built from a list of measured and predicted phases of these elements, in the same method. Most of those were relaxed by a learned potential and then loosely by DFT, which in a few left the potential's cell as it was.", "The states at the Fermi level are averaged over about 0.1 eV.", "The formation energy is relative to double hcp La, grey Sn and N₂ molecules.", "Our list of phases has no other structure of this formula, so none was compared."], "structure": {"cell": {"a": 5.403, "b": 14.114, "c": 5.989}, "sites": [["La", "8l", 0.207, 0.9007, 0], ["Sn", "4e", 0.25, 0.25, 0], ["N", "4a", 0, 0, 0.25]], "relaxed_in": "r²SCAN+rVV10", "before_relaxation": {"source": "a calculated one from the Alexandria database", "space_group": "Cccm", "cell": {"a": 5.54, "b": 14.139, "c": 5.981}, "sites": [["La", "8l", 0.2055, 0.9021, 0], ["Sn", "4e", 0.25, 0.25, 0], ["N", "4a", 0, 0, 0.25]]}}, "values": {"formation_energy_eV_per_atom": -1.132, "energy_above_hull_meV_per_atom": 136, "cohesive_energy_eV_per_atom": 5.31, "band_gap_eV": 0.0, "states_at_fermi_level_per_eV_per_atom": 0.38, "unenhanced_sommerfeld_coefficient_mJ_per_K2_per_mol_of_atoms": 0.89, "density_g_per_cm3": 5.97, "volume_Å3_per_atom": 28.55, "magnetic_order": "none", "formation_energy_with_spin_orbit_eV_per_atom": -1.136, "band_gap_with_spin_orbit_eV": 0.0, "states_at_fermi_level_with_spin_orbit_per_eV_per_atom": 0.38, "dimensions_of_bonding": 3, "is_polar": false, "nearest_neighbours_Å": {"La–N": 2.34, "La–Sn": 3.26}, "neighbours": {"La": "2 N at 2.34 Å (80° apart), 4 Sn (1 at 3.26, 1 at 3.62 and 2 at 3.68 Å) and 3 La (1 at 3.59 and 2 at 3.74 Å)", "Sn": "8 La (2 at 3.26, 2 at 3.62 and 4 at 3.68 Å)", "N": "4 La at 2.34 Å [NLa₄ tetrahedron, angles 100 to 123°]"}, "lowest_mixture_of_other_formulas": [{"formula": "LaN", "space_group": "I4mm", "share_of_atoms": 0.5, "formation_energy_eV_per_atom": -1.593, "structure_is_from": "our own calculations"}, {"formula": "LaSn", "space_group": "Cmcm", "share_of_atoms": 0.5, "formation_energy_eV_per_atom": -0.943, "structure_is_from": "the Materials Project"}], "energy_above_that_mixture_meV_per_atom": 136}, "notes_on_the_results": {"notes": ["The LaN in the mixture lies 10 meV per atom below a measured form, which is in space group Fm-3m (COD 1537959).", "No lower state came from starting with parallel spins. The relaxation ended with a net 0.08 μB in its cell of 8 atoms, which counts as only a trace, so the final run had no spin."], "on_the_method": {"known_error": "On compounds with a large volume per atom in our tests, it missed measured formation enthalpies by 0.06 eV per atom and volumes by 1.7% on average. Its competing phases and elements may have used any of our builds. Put on one zero, their energies agreed within 0.13 meV per atom in nine of ten, but about one magnetic run in fifty ended in another state."}}, "run_times": {"relaxation_and_ground_state": ["The learned potential PET-MAD, first guess at the structure, which DFT may not use (8 atoms): 12 s on 4 vCPUs (AMD EPYC).", "r²SCAN+rVV10 single point, 4 runs (8 atoms): from 21 s (160 k-points, light settings) to 39 s (160 k-points, spin-polarised, light settings) on 4 vCPUs (Intel Xeon), summing to 2.3 min.", "r²SCAN+rVV10 single point (8 atoms, 420 k-points): 7 s on 16 vCPUs (Intel Xeon).", "r²SCAN+rVV10 relaxation, 2 runs (8 atoms, 160 k-points, spin-polarised, 6 steps): 17 to 18 s each on 16 vCPUs (AMD EPYC).", "r²SCAN+rVV10 single point with band energies (8 atoms, 200 k-points, bands at 190 k-points): 20 s on 16 vCPUs (Intel Xeon).", "r²SCAN+rVV10 single point with density of states (8 atoms, 72 k-points, 576-point k-mesh for the density of states): 15 s on 16 vCPUs (Intel Xeon).", "r²SCAN+rVV10+SOC single point with density of states (8 atoms, 72 k-points, 576-point k-mesh for the density of states): 16 s on 16 vCPUs (AMD EPYC).", "Together these used 35 vCPU-minutes."]}}